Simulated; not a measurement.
{"formula": "Hg·NH3", "space_group": "Aem2", "property": "plasma frequency and Fermi velocity", "method": {"name": "r²SCAN+rVV10", "program": "The DFT code and BoltzTraP2 26.3.1", "known_error": "In our tests on 28 metals, its plasma frequencies missed the measured ones by 13% in the median and were mostly too high, most of all in the magnets Fe and FeSn, at 1.7 and 2.6 times the measured."}, "notes": ["BoltzTraP2 interpolated the bands from 15507 irreducible k-points. The sums over the Fermi surface are at 300 K, without spin–orbit coupling. The plasma frequency is Drude's, unscreened. All electrons are taken to have one mean free path λ, which isn't calculated. Correlations that make electrons heavier are left out."], "caution": "Some of these results are doubtful; see the notes after them.", "values": {"plasma_frequency_eV": 2.25, "rms_fermi_velocity_1e5_m_per_s": 6.69, "resistivity_times_mean_free_path_1e-16_ohm_m2": 70.2, "lowest_plasma_frequency_eV": 0.13, "highest_plasma_frequency_eV": 2.86, "resistivity_times_mean_free_path_along_best_axis_1e-16_ohm_m2": 44.4, "resistivity_times_mean_free_path_along_worst_axis_1e-16_ohm_m2": null}, "structure": {"cell": {"a": 11.291, "b": 4.837, "c": 4.177}, "sites": [["Hg", "4c", 0.1153, 0.25, 0], ["N", "4c", 0.3813, 0.25, 0.4246], ["H", "4c", 0.4703, 0.25, 0.4646], ["H", "8d", 0.3502, 0.0813, 0.5444]], "relaxed_in": "r²SCAN+rVV10", "starting_structure": "a calculated one from the Alexandria database"}, "ground_state": {"method": "r²SCAN+rVV10", "program": "dft", "energy_above_hull_meV_per_atom": 45, "magnetic_order": "none"}, "notes_on_the_results": {"notes": ["The plasma frequency is 2.86 eV along c, 2.65 along b and 0.13 along a, with a root mean square of 2.25. On their own k-mesh, these sums have 0.049 states per eV and atom at the Fermi level.", "The resistivity times λ is 44.4 × 10⁻¹⁶ Ω m² along c, 49.6 along b and 13000 along a, with a harmonic mean of 70.2. A product of over 999 isn't given as a value, since it is only rough, and the k-mesh's noise can make it far too low.", "A plasma frequency under 0.2 eV may be mostly the k-mesh's noise.", "The remaining notes are on the crystal's structure and ground state.", "The crystal's relaxation moved far from the starting structure."]}, "run_times": {"this_property": ["r²SCAN+rVV10 single point with band energies, 19 runs (10 atoms, 384 k-points): from 8 s (bands at 324 k-points) to 46 s (bands at 2,215 k-points) on 16 vCPUs (Intel Xeon), summing to 7.8 min.", "BoltzTraP2, band interpolation and Boltzmann transport, 4 runs (10 atoms, 4 bands): from 6 s (144 irreducible k-points) to 24 s (2,146 irreducible k-points) on 4 vCPUs (Intel Xeon), summing to 43 s.", "BoltzTraP2, band interpolation and Boltzmann transport, 2 runs (10 atoms, 4 bands): 99 s (5,676 irreducible k-points) and 17 min (15,507 irreducible k-points) on 32 vCPUs.", "Together these used 12 vCPU-hours."]}}